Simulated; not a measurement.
{"formula": "Fe4CoPt3", "space_group": "I4/mmm", "property": "magnetic moments under pressure", "method": {"name": "r²SCAN, from cells of slightly less and more volume with the shape and atoms relaxed, at 0 K", "program": "dft", "known_error": "In our tests of r²SCAN on three strongly magnetic metals, the net moment's fall with pressure was within 12% of the measured one in two of them, but three times too small in YFe₂, and in 29 crystals whose d ln m/d ln V was 1 or more, another meta-GGA found no magnetic order in half, and typically differed by a factor of two in the rest."}, "notes": ["The values leave out spin–orbit coupling.", "The remaining notes are on the crystal's structure and ground state.", "r²SCAN puts the magnetic metals Cr, Fe and Co too low in energy beside many of their compounds, so one that has been made can seem unstable, most of all where that element is among its competing phases.", "r²SCAN can give a metal moments that are too large, or that the real one lacks, and can choose the wrong order."], "values": {"log_moment_slope_with_log_volume": 0.57, "hydrostatic_bulk_modulus_GPa": 200}, "structure": {"cell": {"a": 3.876, "c": 14.251}, "sites": [["Fe", "8g", 0, 0.5, 0.1202], ["Co", "2a", 0, 0, 0], ["Pt", "2b", 0, 0, 0.5], ["Pt", "4e", 0, 0, 0.2497]], "relaxed_in": "r²SCAN", "starting_structure": "a calculated one from the Alexandria database"}, "ground_state": {"method": "r²SCAN", "program": "dft", "energy_above_hull_meV_per_atom": 56, "magnetic_order": "ferromagnetic"}, "notes_on_the_results": {"notes": ["With 2% less and more volume (steps of 0.02 in ln V), and the shape and atoms relaxed, in the same magnetic order, the pressure changes by +4.18 and −3.82 GPa, which is a bulk modulus of 200 GPa. Each 1% of volume changes a by 0.43% and c by 0.14%.", "The integral of the spin density's size, which is 2.12 μB per atom, changes by −1.16% when squeezed and by +1.10% when stretched, so d ln m/d ln V is 0.57. The net moment changes by −0.182 and +0.173 μB per formula unit."]}, "run_times": {"this_property": ["r²SCAN relaxation in a fixed cell, 7 runs (8 atoms, 800 k-points, spin-polarised): from 10 s (1 step) to 20 s (3 steps) on 16 vCPUs, summing to 1.7 min."]}}